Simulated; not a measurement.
{"formula": "Sr2Pd12Cu5", "space_group": "R-3m", "property": "orbital make-up of the electronic states", "method": {"name": "r²SCAN, with Löwdin's projections of the states", "program": "our DFT code", "known_error": "In our tests on 61 crystals, our DFT code and VASP agreed within 0.05 eV on a centre and 1 point on a share nine times in ten, but another choice of orbitals often changes a share by 10 to 60% of itself, and typically moves a centre by 0.1 eV, or by 0.3 for an early metal's d and 0.7 for a metal's p."}, "notes": ["Our DFT code projects the states on free atoms' orbitals, made orthogonal by Löwdin's method, and our own script averages over energy, so counts and shares are approximate.", "A shell's centre is the mean energy of the middle 80% of its filled states, over all its element's atoms, and its marks are the means around their 10% and 90% points. Its count includes its share of the bonds, so a formally empty shell has one too.", "Energies are from the Fermi level, and states are counted down to −12 eV. A shell may have gaps between its marks, so its centre is a mean and needn't be a level. Weight in a distant band can pull a mark far out, and the centre too.", "Densities of states are of both spins, and are converged to about 5%, except beside narrow peaks and in dips. Those at the Fermi level are averaged over about 0.1 eV, so beside a steep edge they take in its tail.", "The rest of the states lies in shells that aren't named, such as most elements' outer s, or in no orbital, as between the atoms. Most metals' empty p shells aren't projected on, so their neighbours' counts and shares take in part of that weight.", "The empty d shell of Sr is projected on for the shares, and not for the counts.", "The d shell of Sr is wide enough to take in part of the neighbours' states, so its weight at the Fermi level can be too high."], "values": {"filled_shells": {"Pd 4d": {"electrons_per_atom": 9.5, "centre_eV": -2.42, "lower_mark_eV": -4.3, "upper_mark_eV": -0.6}, "Cu 3d": {"electrons_per_atom": 9.8, "centre_eV": -2.14, "lower_mark_eV": -3.7, "upper_mark_eV": -0.9}}, "states_at_the_fermi_level_per_eV_per_atom": 0.65, "mean_states_per_eV_per_atom_in_ranges_from_the_fermi_level": {"−1.5 to 0 eV": 1.85, "−0.3 to 0 eV": 1.03, "0 to 0.3 eV": 0.44, "0 to 1.5 eV": 0.3}, "shares_at_the_fermi_level_percent": {"Pd 4d": 73, "Cu 3d": 8, "Sr 4d": 3, "the rest": 16}, "states_at_the_fermi_level_per_eV_per_atom_of_its_element": {"Sr 4d": 0.19, "Pd 4d": 0.75, "Cu 3d": 0.21}}, "structure": {"cell": {"a": 9.032, "c": 13.156}, "sites": [["Sr", "6c", 0, 0, 0.3455], ["Pd", "18f", 0.2907, 0, 0], ["Pd", "18h", 0.1584, 0.8416, 0.1821], ["Cu", "6c", 0, 0, 0.0933], ["Cu", "9d", 0.5, 0, 0.5]], "relaxed_in": "r²SCAN", "starting_structure": "a calculated one from the Alexandria database"}, "ground_state": {"method": "r²SCAN", "program": "our DFT code", "energy_above_hull_meV_per_atom": 37, "magnetic_order": "none"}, "notes_on_the_results": {"notes": ["Within 1.5 eV of the Fermi level the density of states, per eV and atom and averaged over about 0.1 eV, is highest (2.48) at −1.35 eV. Within 1.5 eV of the Fermi level it is lowest (0.24) at +1.00 eV."]}, "run_times": {"this_property": ["Our DFT code, r²SCAN single point with density of states, 2 runs (19 atoms, 6×6×6 k-mesh, 10×10×10 k-mesh for the density of states): 62 to 98 s each on 16 vCPUs (Intel Xeon).", "Of these, the runs added for the analysis of the shells (methods run: r²SCAN) used 26 vCPU-minutes.", "Of these, the runs added for the analysis of the Fermi level (methods run: r²SCAN) used 17 vCPU-minutes.", "A calculation may also rest on runs that weren't added for it."]}}